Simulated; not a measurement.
{"formula": "SrNiCr2O8", "space_group": "R-3", "property": "magnetic ordering temperature, exchange couplings and magnons", "method": {"name": "r²SCAN+U (U = 2.4 eV on Ni and 1 eV on Cr) fit to collinear orders' energies, with a classical Monte Carlo", "program": "The DFT code and UppASD 6.0.2", "known_error": "On oxides and fluorides with a U it was mostly too low, and came within a quarter of the measured ordering temperature for 7 of 9 in our first test but only 1 of 11 in a second, where it gave 0.1 to 2 times the measured one, and it was far too high for a ferromagnetic iodide."}, "notes": ["These values belong to the calculated collinear order, which may well not be the real one, and another order would have others.", "The couplings are from the energies of collinear orders, with the relaxed crystal held. 6 runs were made, in cells of up to 24 atoms. The k-meshes have 36 to 49 points.", "They are fitted to E = −Σ J e·e over pairs of unit vectors, so a positive J favours parallel spins. There are 3 couplings, out to 9.0 Å, which take in those of longer bonds. The fit has no separate term for one bond within that reach, at 8.52 Å, so its coupling is either missing or taken in by others. They have as many terms as there are energies, so nothing tests the fit.", "The model leaves out anisotropy, which can hold a collinear order against a small gain.", "The Curie–Weiss temperature is much rougher than an ordering temperature, and can have the wrong sign where couplings compete.", "A coupling's neighbours are the number of such pairs that an atom of its first site has, on average.", "With the same couplings, quantum spins S would have mean-field and Curie–Weiss temperatures (S + 1)/S times as large as these classical ones.", "With a U the couplings and magnons may still be too strong. Classical spins order too low, which can hide that in the temperature.", "The remaining notes are on the crystal's structure and ground state.", "In our tests on oxides of divalent Mn or Ni, the gap in r²SCAN with a U was mostly too narrow, by up to 1.8 eV.", "r²SCAN+U can choose the wrong magnetic order, or give one to a crystal that really has none."], "caution": "Some of these results are doubtful; see the notes after them.", "structure": {"cell": {"a": 4.917, "c": 21.141}, "sites": [["Sr", "3a", 0, 0, 0], ["Ni", "3b", 0, 0, 0.5], ["Cr", "6c", 0, 0, 0.2458], ["O", "6c", 0, 0, 0.3233], ["O", "18f", 0.0095, 0.3504, 0.8903]], "relaxed_in": "r²SCAN+U (U = 2.4 eV on Ni and 1 eV on Cr)", "starting_structure": "a calculated one from the Alexandria database"}, "values": {"curie_temperature_K": null, "mean_field_temperature_K": 11, "curie_weiss_temperature_K": 11, "model_keeps_the_order": false, "magnon_bandwidth_meV": null, "mean_spins_with_what_they_induce_μB": {"Ni": 2.0}, "chief_couplings": [{"pair": "Ni–Ni", "distance_Å": 4.92, "neighbours": 6, "J_meV": 0.46}, {"pair": "Ni–Ni", "distance_Å": 7.6, "neighbours": 6, "J_meV": 0.0}, {"pair": "Ni–Ni", "distance_Å": 9.05, "neighbours": 6, "J_meV": 0.0}]}, "ground_state": {"method": "r²SCAN+U", "program": "dft", "energy_above_hull_meV_per_atom": 57, "magnetic_order": "ferromagnetic", "kind_of_order_is_decided_in_this_method": false}, "notes_on_the_results": {"notes": ["All of one atom's couplings add up to: Ni +2.75 meV.", "Cooled in UppASD, the model ends in another collinear order, 0.01 meV per spin below this order. That gain is 0.4% of the cooled state's energy. In that state the Ni–Ni pairs at 7.60 Å that are parallel in this order have a mean cosine of −1.00, and the Ni–Ni pairs at 9.05 Å that are parallel in this order have a mean cosine of −1.00.", "In a classical Monte Carlo (UppASD) the cooled state orders at 5.3 K, against 11 K in mean field. Since that state isn't the collinear order that was calculated, only the mean-field figure, which is nearly the same for both, is given as a value. In one direction its order has next to no stiffness, since its layers or chains are hardly coupled or since couplings cancel, and a lone layer or chain of such spins never quite orders. So the Monte Carlo's figure is only an estimate: the temperature at which the order spreads across the finite sample that was simulated, or across one of its layers. Whether and where the real crystal orders would depend on its anisotropy and on quantum fluctuations, which are left out.", "The remaining notes are on the crystal's structure and ground state.", "The magnetic order is undecided, since the lowest states are too close to rank with confidence."]}, "run_times": {"this_property": ["r²SCAN+U single point, 4 runs (24 atoms, 36 k-points, spin-polarised): 11 to 15 s each on 16 vCPUs (AMD EPYC), summing to 53 s.", "r²SCAN+U single point, 2 runs (24 atoms, 49 k-points, spin-polarised): 18 to 23 s each on 4 vCPUs (AMD EPYC).", "UppASD, classical Heisenberg Monte Carlo temperature scan with the model's ground state (1 spin and 9 couplings per cell, supercells of some thousands of spins): 51 s on 16 vCPUs (AMD EPYC).", "Together these used 30 vCPU-minutes."]}}